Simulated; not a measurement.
{"formula": "Sc11Nb3O24", "space_group": "P1", "property": "Seebeck coefficient against doping and temperature", "of": {"carriers": "electrons"}, "method": {"name": "Boltzmann equation at a constant relaxation time, on r²SCAN's bands with spin–orbit coupling", "program": "The DFT code and BoltzTraP2 26.3.1", "known_error": "In our only tests with gaps over 1 eV in r²SCAN, on three oxides and TiCoSb, whose gaps reach 2.2 eV, it fell short of all 14 measured coefficients, typically by a third."}, "notes": ["BoltzTraP2 interpolated the bands from 84 k-points that symmetry leaves distinct, and misses further points near the edges by about 3 meV.", "Each mass is that of one parabolic band with as many electrons and the same conductivity or Seebeck coefficient.", "The values without an axis are for grains of all orientations side by side. In so low a symmetry the axes are the conductivity's principal ones, which are found anew at each doping and temperature.", "While one sign of carrier conducts, the coefficient depends on how the relaxation time changes with energy, and not on its length. The second set of values has scattering in proportion to the density of states, which in doped crystals missed measurements by more, nearly always falling short, and sometimes had the wrong sign.", "The highest power factor is sought among the dopings of 10¹⁷ to 10²¹ per cm³ that give the coefficient the carriers' own sign, and leave the Fermi level within 0.5 eV of the gap.", "Doping only moves the Fermi level in the static crystal's bands, which is crude at 10²¹ per cm³. Phonon drag and polarons are left out, and whether the crystal can be so doped or so heated isn't calculated.", "The remaining notes are on the crystal's structure and ground state.", "In a wide-gap oxide of Ti, V, Nb, Ta, Mo or W, the gap in r²SCAN is typically 0 to 15% below the measured edge of absorption, by our tests."], "caution": "Some of these results are doubtful; see the notes after them.", "values": {"net_doping_per_cm3": [1e+18, 1e+19, 1e+20, 1e+21], "seebeck_coefficient_microvolt_per_K": {"300 K": [-708, -510, -313, -118], "600 K": [-759, -560, -362, -161], "900 K": [-780, -581, -382, -180]}, "seebeck_coefficient_with_scattering_by_density_of_states_microvolt_per_K": {"300 K": [-648, -450, -254, -77], "600 K": [-732, -534, -336, -142], "900 K": [-768, -569, -371, -173]}, "seebeck_coefficient_by_axis_microvolt_per_K": {"best conducting": {"300 K": [-709, -511, -313, -111], "600 K": [-748, -550, -351, -147], "900 K": [-770, -572, -373, -171]}, "second": {"300 K": [-698, -499, -302, -114], "600 K": [-758, -559, -361, -161], "900 K": [-779, -580, -382, -198]}, "third": {"300 K": [-722, -524, -328, -148], "600 K": [-787, -588, -390, -191], "900 K": [-799, -601, -402, -179]}}, "conductivity_over_relaxation_time_1e18_per_ohm_m_s": {"300 K": [0.0022, 0.022, 0.22, 1.7], "600 K": [0.0012, 0.012, 0.11, 0.97], "900 K": [0.00079, 0.0079, 0.078, 0.68]}, "conductivity_over_relaxation_time_by_axis_1e18_per_ohm_m_s": {"best conducting": {"300 K": [0.0038, 0.037, 0.37, 2.8], "600 K": [0.0019, 0.019, 0.18, 1.5], "900 K": [0.0012, 0.012, 0.12, 1.0]}, "second": {"300 K": [0.0018, 0.018, 0.17, 1.2], "600 K": [0.00089, 0.0089, 0.087, 0.73], "900 K": [0.0006, 0.006, 0.059, 0.52]}, "third": {"300 K": [0.0012, 0.012, 0.12, 0.9], "600 K": [0.00076, 0.0076, 0.075, 0.68], "900 K": [0.00057, 0.0057, 0.057, 0.52]}}, "fermi_level_above_the_conduction_band_bottom_eV": {"300 K": [-0.16, -0.1, -0.04, 0.03], "600 K": [-0.38, -0.26, -0.14, -0.02], "900 K": [-0.61, -0.44, -0.26, -0.07]}, "conductivity_mass_in_electron_masses": {"300 K": [13, 13, 13, 17], "600 K": [24, 24, 25, 29], "900 K": [36, 36, 36, 41]}, "seebeck_mass_in_electron_masses": {"300 K": [5.3, 5.3, 5.2, 4.4], "600 K": [3.9, 3.9, 3.9, 3.4], "900 K": [3.1, 3.1, 3.0, 2.7]}, "highest_power_factor_over_relaxation_time_1e10_W_per_m_K2_s": {"300 K": 3.0, "600 K": 2.7, "900 K": 2.2}, "doping_at_that_power_factor_per_cm3": {"300 K": 4e+20, "600 K": 7e+20, "900 K": 8e+20}, "seebeck_coefficient_at_that_power_factor_microvolt_per_K": {"300 K": -189, "600 K": -198, "900 K": -204}, "gap_of_these_bands_eV": 3.72}, "structure": {"cell": {"a": 7.866, "b": 7.887, "c": 7.921, "alpha": 71.33, "beta": 72.25, "gamma": 72.31}, "sites": [["Sc", "1a", 0, 0, 0], ["Sc", "1a", 0.02, 0.7955, 0.6767], ["Sc", "1a", 0.1776, 0.3567, 0.8835], ["Sc", "1a", 0.2123, 0.1602, 0.5556], ["Sc", "1a", 0.3159, 0.971, 0.2177], ["Sc", "1a", 0.4994, 0.4954, 0.4864], ["Sc", "1a", 0.5347, 0.2833, 0.176], ["Sc", "1a", 0.6789, 0.8613, 0.3817], ["Sc", "1a", 0.7099, 0.6495, 0.0634], ["Sc", "1a", 0.8231, 0.4649, 0.7112], ["Sc", "1a", 0.8914, 0.1789, 0.3511], ["Nb", "1a", 0.0995, 0.5815, 0.2858], ["Nb", "1a", 0.3928, 0.6759, 0.8419], ["Nb", "1a", 0.6062, 0.0791, 0.7762], ["O", "1a", 0.0194, 0.2416, 0.7842], ["O", "1a", 0.0208, 0.3498, 0.4033], ["O", "1a", 0.0982, 0.1642, 0.1095], ["O", "1a", 0.1123, 0.9897, 0.4583], ["O", "1a", 0.1904, 0.8041, 0.1544], ["O", "1a", 0.2032, 0.8935, 0.7818], ["O", "1a", 0.2502, 0.5063, 0.0333], ["O", "1a", 0.2794, 0.5882, 0.6887], ["O", "1a", 0.3298, 0.4332, 0.3643], ["O", "1a", 0.3787, 0.2137, 0.6912], ["O", "1a", 0.4371, 0.0641, 0.3713], ["O", "1a", 0.4749, 0.1511, 0.0073], ["O", "1a", 0.52, 0.7443, 0.285], ["O", "1a", 0.5157, 0.8382, 0.8952], ["O", "1a", 0.588, 0.6626, 0.6169], ["O", "1a", 0.6056, 0.4887, 0.9466], ["O", "1a", 0.6918, 0.3027, 0.6441], ["O", "1a", 0.6911, 0.4024, 0.2686], ["O", "1a", 0.742, 0.9841, 0.5552], ["O", "1a", 0.7774, 0.0793, 0.1919], ["O", "1a", 0.8303, 0.9384, 0.8685], ["O", "1a", 0.8809, 0.7072, 0.1903], ["O", "1a", 0.9333, 0.5636, 0.8676], ["O", "1a", 0.9698, 0.6586, 0.5079]], "relaxed_in": "r²SCAN", "starting_structure": "a calculated one from the Materials Project"}, "ground_state": {"method": "r²SCAN", "program": "dft", "energy_above_hull_meV_per_atom": 8, "magnetic_order": "none"}, "notes_on_the_results": {"notes": ["The electrons are so heavy that they may hop rather than move in bands, which the calculation assumes.", "The bands have a gap of 3.72 eV, against a gap of 3.73 eV without spin–orbit coupling.", "Within 0.3 eV of their bottom, the conduction bands have minima at the zone-boundary point k = (0.5, 0, 0.5) (one valley) and at Γ (one valley, 0.10 eV higher). Here k is in the reciprocal axes of the conventional cell. Valleys with a barrier of under 15 meV between them count as one."]}, "run_times": {"this_property": ["r²SCAN+SOC single point with band energies, 2 runs (38 atoms, 3×3×3 k-mesh): 3.0 min (bands at 52 k-points) and 3.8 min (bands at 72 k-points) on 16 vCPUs (Intel Xeon).", "BoltzTraP2, band interpolation and Boltzmann transport (38 atoms, 62 bands, 84 irreducible k-points): 9 s on 4 vCPUs (Intel Xeon).", "BoltzTraP2, band interpolation and search for valleys (38 atoms, 62 bands, 84 irreducible k-points): 2 s on 4 vCPUs (Intel Xeon).", "Together these used 1.8 vCPU-hours."]}}